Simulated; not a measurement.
{"formula": "MnGeO3", "space_group": "R-3", "property": "relaxed structure and formation energy", "method": {"name": "r²SCAN+U (U = 1.7 eV on Mn)", "program": "dft", "known_error": "On oxides and halides with a U in our tests, it missed measured formation enthalpies by 0.03 eV per atom and volumes by 1% on average. Its competing phases and elements may have used any of our builds. Put on one zero, their energies agreed within 0.13 meV per atom in nine of ten, but about one magnetic run in fifty ended in another state."}, "notes": ["A learned potential took the relaxation's first steps, and DFT finished it. No distortion of lower symmetry was looked for, except any that an order of spins or orbitals brings, so the crystal may be unstable against one.", "The hull is built from a list of measured and predicted phases of these elements, in the same method. Most of those were relaxed by a learned potential and then loosely by DFT, which in a few left the potential's cell as it was.", "The energies of the metals with a U, and of O₂, F₂ and Cl₂, each have a shift that is fitted to measured formation enthalpies.", "The measured crystal that matches it was made under high pressure, and may be only metastable at normal pressure.", "The formation energy is relative to Mn's fitted energy, diamond Ge and O₂'s fitted energy.", "In our tests on oxides of divalent Mn or Ni, the gap in r²SCAN with a U was mostly too narrow, by up to 1.8 eV.", "r²SCAN+U can choose the wrong magnetic order, or give one to a crystal that really has none."], "structure": {"cell": {"a": 5.021, "c": 14.395}, "sites": [["Mn", "6c", 0, 0, 0.1363], ["Ge", "6c", 0, 0, 0.3427], ["O", "18f", 0.0128, 0.3824, 0.9261]], "relaxed_in": "r²SCAN+U (U = 1.7 eV on Mn)", "before_relaxation": {"source": "a measured one from the Crystallography Open Database", "space_group": "R-3", "cell": {"a": 5.015, "c": 14.324}, "sites": [["Mn", "6c", 0, 0, 0.1361], ["Ge", "6c", 0, 0, 0.3431], ["O", "18f", 0.0141, 0.3842, 0.926]]}}, "values": {"formation_energy_eV_per_atom": -1.996, "energy_above_hull_meV_per_atom": 0, "band_gap_eV": 2.58, "gap_is_direct": false, "least_direct_gap_eV": 2.68, "density_g_per_cm3": 5.57, "volume_Å3_per_atom": 10.47, "magnetic_order": "antiferromagnetic", "kind_of_order_is_decided_in_this_method": true, "net_moment_μB_per_formula_unit": 0.0, "dimensions_of_bonding": 3, "is_polar": false, "nearest_neighbours_Å": {"Ge–O": 1.88, "Mn–O": 2.09}, "neighbours": {"Mn": "6 O (3 at 2.09 and 3 at 2.34 Å) [MnO₆ octahedron, uneven bonds, angles 69 to 103°]", "Ge": "6 O (3 at 1.88 and 3 at 1.94 Å) [GeO₆ octahedron, angles 81 to 98°]", "O": "2 Ge at 1.88 and 1.94 Å and 2 Mn at 2.09 and 2.34 Å"}, "shortest_distances_of_other_pairs_Å": {"Ge–Ge": 2.91, "Mn–Ge": 2.97, "Mn–Mn": 3.03}, "lowest_mixture_of_other_formulas": [{"formula": "Mn2Ge3O8", "space_group": "C2/m", "share_of_atoms": 0.65, "formation_energy_eV_per_atom": -1.973, "structure_is_from": "Alexandria"}, {"formula": "Mn2GeO4", "space_group": "Imma", "share_of_atoms": 0.35, "formation_energy_eV_per_atom": -2.009, "structure_is_from": "the Materials Project"}], "energy_above_that_mixture_meV_per_atom": -11}, "measured": ["Measured at an unlisted temperature: a = 5.015 Å and c = 14.324 Å (Ross et al., Acta Crystallographica C, 1991; COD 2000246). That crystal was made under high pressure. The relaxed volume is 0.7% larger. In the measured cell, the relaxed fractional coordinates put every atom within 0.01 Å of its measured place.", "The measured magnetic order is antiferromagnetic, with neighbouring spins antiparallel within each layer, by neutron diffraction, on a powder (Tsuzuki et al., Journal of the Physical Society of Japan, 1974).", "The measured ordered moment of its Mn atoms is 4.6 μB, at 4.2 K, by neutron diffraction, on a powder (Tsuzuki et al., Journal of the Physical Society of Japan, 1974).", "The measured direction of the moments is along c, by neutron diffraction, on a powder (Tsuzuki et al., Journal of the Physical Society of Japan, 1974).", "The measured Weiss temperature is −245 K, by magnetic susceptibility, on a powder (Tsuzuki et al., Journal of the Physical Society of Japan, 1974).", "A real order can be non-collinear, or repeat over a longer distance than any of the few arrangements that are calculated.", "An ordered moment that is measured by neutrons includes the orbital part, and in an antiferromagnet is lowered by zero-point fluctuations of the spins, while a calculated one is the spin within a sphere.", "Measured on MnGeO3 (orthopyroxene (enstatite type), Pbca): density 4.777 g/cm³ (X-ray lattice constants).", "Measured on MnGeO3 (Pbca): volume 12.20 Å³/atom (diffraction)."], "notes_on_the_results": {"notes": ["Through its 6 O, Mn shares a face with 1 Ge, edges with 3 Mn, and corners with 9 Ge. Through its 6 O, Ge shares a face with 1 Mn, edges with 3 Ge, and corners with 9 Mn.", "Another structure of this formula, one from the Materials Project in space group C2/c, is level with the crystal, and its volume is about 14% larger.", "The relaxed crystal is itself among the listed phases, one from the Materials Project, and the Materials Project or the COD lists a sample in its space group.", "Occupations of the d shells' natural orbitals, out of 1 for each spin, with U = 1.7 eV on Mn: Mn, majority 1.00 × 3, 0.99 × 2 and minority 0.09 × 2, 0.03 × 3.", "The band gap is indirect, from a point near k = (0, 0, 0.48) to Γ. At their nearest, the two edges' k-points lie 0.21 Å⁻¹ apart. The least direct gap lies at a point near k = (0, 0, 0.14). Here k is in the reciprocal axes of the conventional cell."]}, "run_times": {"relaxation_and_ground_state": ["The learned potential PET-OMat, first guess at the structure, which DFT may not use (10 atoms): 9 s on 4 vCPUs (AMD EPYC).", "r²SCAN+U single point, 7 runs (spin-polarised): from 6 s to 9 s (both of those: 10 atoms, 98 k-points, light settings) on 4 vCPUs (AMD EPYC), summing to 51 s.", "r²SCAN+U single point, 6 runs (spin-polarised): from 5 s (20 atoms, 54 k-points, light settings) to 9 s (10 atoms, 432 k-points) on 16 vCPUs (AMD EPYC), summing to 45 s.", "r²SCAN+U relaxation, 2 runs (10 atoms, 98 k-points, spin-polarised): 6 s (5 steps) and 8 s (6 steps) on 16 vCPUs (AMD EPYC).", "r²SCAN+U single point with band energies, 3 runs (10 atoms, 432 k-points, spin-polarised): from 11 s (bands at 91 k-points) to 12 s (bands at 10 k-points) on 16 vCPUs (AMD EPYC), summing to 34 s.", "Together these used 29 vCPU-minutes."]}}